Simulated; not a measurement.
{"formula": "ScNi2In", "space_group": "Fm-3m", "property": "plasma frequency and Fermi velocity", "method": {"name": "r²SCAN", "program": "The DFT code and BoltzTraP2 26.3.1", "known_error": "In our tests on 28 metals, its plasma frequencies missed the measured ones by 13% in the median and were mostly too high, most of all in the magnets Fe and FeSn, at 1.7 and 2.6 times the measured."}, "notes": ["BoltzTraP2 interpolated the bands from 120 irreducible k-points. The sums over the Fermi surface are at 300 K, without spin–orbit coupling. The plasma frequency is Drude's, unscreened. All electrons are taken to have one mean free path λ, which isn't calculated. Correlations that make electrons heavier are left out."], "structure": {"cell": {"a": 6.221}, "sites": [["Sc", "4a", 0, 0, 0], ["Ni", "8c", 0.25, 0.25, 0.25], ["In", "4b", 0.5, 0.5, 0.5]], "relaxed_in": "r²SCAN", "starting_structure": "a calculated one from the Materials Project"}, "values": {"plasma_frequency_eV": 5.42, "rms_fermi_velocity_1e5_m_per_s": 5.39, "resistivity_times_mean_free_path_1e-16_ohm_m2": 9.15}, "ground_state": {"method": "r²SCAN", "program": "dft", "energy_above_hull_meV_per_atom": 7, "magnetic_order": "none"}, "run_times": {"this_property": ["r²SCAN single point with band energies, 3 runs (4 atoms, 9×9×9 k-mesh): from 5 s (bands at 320 k-points) to 6 s (bands at 120 k-points) on 4 vCPUs, summing to 17 s.", "BoltzTraP2, band interpolation and Boltzmann transport, 2 runs (4 atoms, 4 bands): 5 s (56 irreducible k-points) and 5 s (120 irreducible k-points) on 4 vCPUs (AMD EPYC).", "Together these used 1.8 vCPU-minutes."]}}